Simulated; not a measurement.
{"material": "amorphous SiO₂/largely crystalline HfO₂ with an oxide layer of 75% P and 25% Nd", "family": "dipole layers between amorphous silica and largely crystalline hafnia", "design": {"dopant": "P", "codopant": "Nd", "share": 25}, "added_cations_1e14_per_cm2": {"Nd": 1.81, "P": 5.44}, "method": "Learned potentials made this structure. NEP89 quenched the two films, and PET-MAD relaxed them, and then, with every mass set to 25 u, melted the middle of the stack at 5000 K, held it at 3200 K for 4.5 ps, cooled it to 1400 K in 9 ps and then to 100 K, and relaxed it. r²SCAN in our DFT code at 500 eV (PAW, Γ point, dipole correction) then relaxed it for up to 12 steps, towards 0.12 eV/Å. Atoms tagged 0 stayed where the potentials put them, and those tagged 2 moved as one body. The undoped stacks' and crystalline oxides' values were calculated beforehand in our DFT code, with the same PAW files. A threshold shift is the vacuum step of a blank, which is the same stack with a layer of HfO₂, less this stack's. The learned potential is poor for open 4f shells, so it melted La in place of Nd, and only the DFT relaxation tells the two apart. There Nd is trivalent, with its 4f electrons held in the core, so their levels are left out of the gap. In trials with P alone, no chain of bonds joined the silica to the hafnia in 3 of 16 cells. The shift of such a cell is that of two separate faces with the oxide between them, and not of a bonded gate stack.", "check_against_measurements": "This method missed its check: for six elements, differences between mean shifts were 0.32 V off, where 0.25 was allowed and predicting no change gives 0.44. That supports a large change's direction, and not its size. The other quantities are unchecked. No measured shift was compared for Nd. No measured shift was compared for P.", "limits": "There is no silicon channel, gate metal or fixed charge, and the layer was put at the interface by hand. The potentials have no explicit long-range electrostatics. PET-MAD's energies favour large dipoles more than r²SCAN's do, so it probably exaggerates differences between layers. The slab's free faces can set its gap. The melt's height is fixed by an assumed volume for each oxide, which the added thickness mostly repeats.", "note": "This is one small glass. Its step scatters from glass to glass by 0.6 to 1.2 V, depending on the layer, so only the mean of many is a prediction. A state's shares are as our DFT code divides it among the atoms, and another division would give other shares.", "caution": "Some of these results are doubtful; see the notes after them.", "zero_of_the_shifts": "The blank only adds HfO₂ to HfO₂, which should shift nothing, yet its vacuum step lies 0.26 ± 0.05 V from that of the stack with no layer, for an unknown cause. So the zero of these shifts is unsure by about that much, and those from the blank were mostly more negative than the measured ones.", "threshold_shift_of_all_cells_V": {"mean": -0.706, "standard_error": 0.099, "cells": 126, "mean_from_the_stack_with_no_layer": -0.432}, "r2SCAN": {"vacuum_step_hafnia_less_silica_eV": -1.465, "slab_gap_eV": 2.776, "highest_filled_state_shares": {"O": 0.93, "Si": 0.07, "Hf": 0.0, "P": 0.0, "Nd": 0.0}, "lowest_empty_state_shares": {"O": 0.4, "Si": 0.0, "Hf": 0.59, "P": 0.0, "Nd": 0.01}, "threshold_shift_V": -0.458, "largest_force_left_eV_per_angstrom": 0.105, "dopants": {"Nd": {"effective_coordination_number": 4.17, "oxygen_bond_angstrom": 2.348, "share_of_its_oxygens_on_Si": 0.0, "share_of_its_oxygens_on_Hf": 0.67}, "P": {"effective_coordination_number": 3.94, "oxygen_bond_angstrom": 1.534, "share_of_its_oxygens_on_Si": 0.13, "share_of_its_oxygens_on_Hf": 0.7}}, "Si_O_Si_bridges": 46, "oxygens_on_one_Si": 4, "O_O_bonds": 0}, "structure_from_the_learned_potentials": {"cell_angstrom": [10.5, 10.5, 30.0], "elements": "O O O O O Si O Si O O O O Si O Si O Si O Si O O O O Si O Si Si Si O Si O O O Si O Si Si O Si Si O O Si O O Si O Si O O O O O O O Si Si O O O O Si O O O O O O Si O O Si O O O O Hf O Hf Hf Hf Hf O O O O O O O Hf O O O O O O Hf O Hf Hf O O O O O O Hf O O O O Hf O Hf O O O Hf O Hf O O O O Hf O O O O O Hf Hf Hf O O Hf Hf O O Hf O Hf Hf Hf O O P P O O P O O O O O O P O O P O Nd O O O P O O Nd", "tags": "11101000101010011001111111101001000111111101001000110011101000000100001011211122222121222121112122121111212211212121222222112212221211111211211211111111111111111111111111", "positions_angstrom": [[3.738, 2.071, 9.98], [2.609, 7.744, 9.898], [5.586, 5.774, 11.438], [7.817, 4.798, 7.936], [9.893, 3.644, 12.084], [1.522, 1.25, 6.186], [5.402, 3.393, 7.68], [4.64, 0.647, 6.317], [7.847, 9.561, 13.554], [2.52, 8.545, 5.366], [3.973, 4.748, 9.693], [1.077, 5.396, 6.666], [4.291, 0.65, 9.343], [9.558, 6.74, 7.898], [8.636, 4.002, 6.78], [9.384, 1.021, 9.111], [2.72, 7.72, 11.508], [3.071, 0.876, 6.072], [10.462, 2.067, 8.539], [3.883, 8.746, 11.985], [1.499, 8.09, 12.501], [7.444, 6.613, 9.674], [3.565, 0.95, 12.318], [9.517, 5.168, 11.713], [8.186, 4.709, 16.445], [0.059, 7.609, 13.0], [4.544, 10.201, 11.977], [1.106, 8.886, 6.083], [8.021, 5.631, 12.1], [4.436, 5.568, 5.684], [0.708, 10.421, 5.623], [0.579, 2.888, 9.79], [4.964, 9.688, 5.683], [10.241, 6.297, 6.478], [1.336, 2.779, 5.58], [8.035, 8.999, 12.024], [4.177, 5.097, 11.236], [8.23, 10.128, 10.936], [3.317, 2.336, 11.538], [9.752, 0.018, 10.374], [3.067, 6.126, 11.857], [9.614, 5.318, 10.089], [2.011, 4.146, 6.212], [9.338, 8.081, 12.104], [1.316, 8.785, 7.71], [4.153, 4.334, 8.164], [10.267, 1.077, 11.579], [5.995, 3.208, 6.155], [0.04, 7.7, 5.7], [4.352, 5.691, 7.305], [0.07, 5.983, 12.713], [9.085, 9.958, 15.934], [7.597, 3.036, 6.05], [9.241, 5.176, 5.811], [2.988, 10.227, 9.235], [0.321, 2.54, 11.347], [6.974, 6.508, 11.216], [9.753, 3.099, 7.521], [6.78, 8.02, 11.756], [5.626, 4.54, 5.29], [3.855, 8.33, 7.605], [4.02, 8.399, 5.975], [4.667, 7.1, 5.239], [5.421, 1.825, 5.551], [1.115, 1.322, 7.731], [5.228, 0.025, 10.537], [2.792, 3.655, 7.566], [5.012, 0.698, 7.901], [2.661, 8.774, 8.627], [3.067, 4.83, 5.17], [4.088, 3.689, 12.073], [8.626, 5.834, 8.866], [6.363, 9.846, 15.576], [6.538, 2.497, 20.352], [2.268, 1.977, 24.828], [0.866, 10.467, 18.809], [3.887, 9.722, 20.715], [2.083, 8.451, 20.724], [7.518, 8.374, 24.401], [2.267, 5.788, 23.306], [0.518, 8.376, 24.404], [0.518, 3.124, 24.403], [7.518, 6.901, 23.013], [9.41, 3.264, 20.269], [0.517, 9.626, 22.819], [3.796, 2.572, 17.951], [0.519, 1.653, 23.014], [5.769, 7.23, 24.827], [0.518, 4.376, 22.821], [7.826, 1.044, 16.648], [9.266, 9.668, 24.774], [5.562, 10.298, 13.238], [2.423, 7.392, 18.032], [8.8, 1.19, 18.45], [9.267, 1.977, 24.827], [3.045, 5.815, 15.418], [4.019, 8.374, 24.404], [7.517, 1.652, 23.013], [5.062, 9.627, 17.213], [5.767, 5.788, 23.305], [4.563, 7.779, 20.38], [9.265, 5.757, 21.158], [7.148, 8.93, 19.967], [6.504, 0.29, 18.088], [2.268, 7.228, 24.83], [9.277, 0.381, 21.048], [5.767, 0.539, 23.303], [9.268, 7.228, 24.829], [5.567, 0.285, 21.094], [6.67, 2.785, 16.906], [4.016, 4.374, 22.822], [0.544, 9.823, 20.708], [7.517, 9.625, 22.817], [2.826, 6.817, 19.881], [4.016, 9.624, 22.82], [3.69, 9.816, 18.707], [2.265, 9.669, 24.778], [2.267, 0.539, 23.304], [0.518, 6.902, 23.014], [9.268, 0.54, 23.302], [5.768, 1.978, 24.828], [5.767, 4.42, 24.78], [9.217, 2.417, 15.993], [5.642, 7.723, 17.777], [7.518, 3.124, 24.404], [4.018, 1.652, 23.014], [0.169, 8.299, 17.019], [4.017, 6.901, 23.017], [7.516, 4.375, 22.82], [2.265, 4.419, 24.78], [7.548, 4.094, 20.586], [9.268, 5.789, 23.304], [7.385, 0.407, 20.037], [1.556, 2.939, 19.857], [3.509, 0.528, 16.508], [0.174, 1.978, 18.638], [4.023, 6.498, 16.93], [9.267, 4.418, 24.777], [2.281, 0.432, 21.201], [2.043, 9.309, 17.329], [5.768, 9.67, 24.777], [0.528, 4.347, 20.744], [6.393, 7.207, 19.582], [4.018, 3.124, 24.405], [0.428, 6.053, 19.48], [1.512, 1.894, 17.137], [9.554, 3.862, 16.361], [6.747, 10.429, 14.203], [10.418, 4.533, 15.338], [3.968, 5.464, 18.785], [10.331, 9.097, 15.758], [9.892, 8.151, 20.424], [1.11, 9.931, 15.56], [6.167, 5.601, 20.969], [8.42, 6.648, 19.052], [7.229, 1.309, 14.512], [1.81, 2.773, 12.0], [6.78, 4.284, 17.122], [3.688, 8.477, 16.254], [10.154, 3.822, 17.765], [9.624, 6.757, 19.946], [5.705, 5.144, 16.505], [4.103, 3.479, 20.014], [2.331, 5.34, 21.156], [10.22, 8.08, 14.535], [3.113, 2.806, 15.482], [3.017, 1.992, 16.759], [0.267, 9.379, 10.13], [6.882, 4.61, 18.629], [1.987, 4.423, 14.227]]}, "structure_after_r2SCAN": {"cell_angstrom": [10.5, 10.5, 30.0], "elements": "O O O O O Si O Si O O O O Si O Si O Si O Si O O O O Si O Si Si Si O Si O O O Si O Si Si O Si Si O O Si O O Si O Si O O O O O O O Si Si O O O O Si O O O O O O Si O O Si O O O O Hf O Hf Hf Hf Hf O O O O O O O Hf O O O O O O Hf O Hf Hf O O O O O O Hf O O O O Hf O Hf O O O Hf O Hf O O O O Hf O O O O O Hf Hf Hf O O Hf Hf O O Hf O Hf Hf Hf O O P P O O P O O O O O O P O O P O Nd O O O P O O Nd", "tags": "11101000101010011001111111101001000111111101001000110011101000000100001011211122222121222121112122121111212211212121222222112212221211111211211211111111111111111111111111", "positions_angstrom": [[3.744, 2.04, 9.984], [2.698, 7.72, 9.881], [5.707, 5.576, 11.487], [7.817, 4.798, 7.936], [9.905, 3.554, 12.08], [1.522, 1.25, 6.186], [5.402, 3.393, 7.68], [4.64, 0.647, 6.317], [8.146, 9.637, 13.338], [2.52, 8.545, 5.366], [4.014, 4.718, 9.7], [1.077, 5.396, 6.666], [4.312, 0.628, 9.336], [9.558, 6.74, 7.898], [8.636, 4.002, 6.78], [9.395, 0.986, 9.057], [2.861, 7.709, 11.481], [3.071, 0.876, 6.072], [10.462, 2.067, 8.539], [4.04, 8.719, 11.968], [1.634, 8.067, 12.455], [7.473, 6.58, 9.734], [3.694, 0.9, 12.334], [9.612, 5.08, 11.669], [8.637, 4.546, 16.282], [0.213, 7.493, 12.883], [4.692, 10.179, 11.945], [1.106, 8.886, 6.083], [8.139, 5.539, 12.134], [4.436, 5.568, 5.684], [0.708, 10.421, 5.623], [0.587, 2.818, 9.825], [4.964, 9.688, 5.683], [10.241, 6.297, 6.478], [1.336, 2.779, 5.58], [8.184, 8.863, 11.898], [4.245, 5.041, 11.241], [8.298, 9.862, 10.681], [3.315, 2.241, 11.535], [9.808, -0.06, 10.27], [3.201, 6.123, 11.846], [9.634, 5.247, 10.045], [2.011, 4.146, 6.212], [9.485, 7.944, 11.981], [1.316, 8.785, 7.71], [4.153, 4.334, 8.164], [10.134, 0.994, 11.553], [5.995, 3.208, 6.155], [0.04, 7.7, 5.7], [4.352, 5.691, 7.305], [0.246, 5.875, 12.585], [9.428, 9.819, 15.818], [7.597, 3.036, 6.05], [9.241, 5.176, 5.811], [3.011, 10.216, 9.242], [0.295, 2.417, 11.367], [7.054, 6.394, 11.288], [9.753, 3.099, 7.521], [6.888, 7.893, 11.873], [5.626, 4.54, 5.29], [3.855, 8.33, 7.605], [4.02, 8.399, 5.975], [4.667, 7.1, 5.239], [5.421, 1.825, 5.551], [1.115, 1.322, 7.731], [5.304, 0.016, 10.482], [2.792, 3.655, 7.566], [5.012, 0.698, 7.901], [2.661, 8.774, 8.627], [3.067, 4.83, 5.17], [4.009, 3.643, 12.082], [8.626, 5.834, 8.866], [6.725, 9.844, 15.375], [6.882, 2.321, 20.1], [2.784, 1.664, 24.575], [1.326, 10.22, 18.586], [4.384, 9.414, 20.472], [2.582, 8.156, 20.492], [8.034, 8.061, 24.148], [2.782, 5.475, 23.052], [1.034, 8.062, 24.15], [1.034, 2.811, 24.15], [8.034, 6.588, 22.76], [9.876, 2.971, 20.128], [1.033, 9.313, 22.566], [4.191, 2.368, 17.726], [1.034, 1.34, 22.76], [6.285, 6.916, 24.574], [1.034, 4.063, 22.567], [8.198, 0.9, 16.488], [9.782, 9.355, 24.521], [5.824, 10.33, 13.097], [2.862, 7.174, 17.741], [9.199, 0.959, 18.267], [9.783, 1.664, 24.574], [3.526, 5.648, 15.127], [4.534, 8.061, 24.151], [8.033, 1.339, 22.76], [5.486, 9.416, 16.993], [6.283, 5.475, 23.052], [5.031, 7.488, 20.08], [9.753, 5.486, 20.901], [7.619, 8.605, 19.672], [6.908, 0.071, 17.913], [2.783, 6.915, 24.576], [9.797, 0.098, 20.79], [6.283, 0.226, 23.049], [9.784, 6.914, 24.575], [6.074, -0.014, 20.853], [7.097, 2.65, 16.808], [4.532, 4.061, 22.569], [1.053, 9.525, 20.474], [8.033, 9.312, 22.564], [3.252, 6.539, 19.577], [4.532, 9.311, 22.567], [4.12, 9.563, 18.473], [2.781, 9.356, 24.524], [2.783, 0.226, 23.05], [1.034, 6.589, 22.761], [9.784, 0.226, 23.049], [6.283, 1.665, 24.575], [6.283, 4.107, 24.526], [9.627, 2.246, 15.83], [6.105, 7.525, 17.491], [8.033, 2.811, 24.15], [4.534, 1.339, 22.761], [0.544, 8.134, 16.848], [4.533, 6.588, 22.764], [8.031, 4.062, 22.567], [2.78, 4.106, 24.527], [8.001, 3.816, 20.377], [9.784, 5.476, 23.051], [7.85, 0.057, 19.804], [2.028, 2.653, 19.665], [3.838, 0.325, 16.31], [0.587, 1.701, 18.509], [4.474, 6.32, 16.637], [9.783, 4.104, 24.523], [2.791, 0.13, 20.958], [2.463, 9.106, 17.064], [6.284, 9.357, 24.523], [1.015, 4.083, 20.499], [6.834, 6.873, 19.275], [4.534, 2.811, 24.151], [0.945, 5.83, 19.26], [1.874, 1.72, 16.964], [9.985, 3.667, 16.257], [7.047, 10.479, 14.007], [10.896, 4.361, 15.29], [4.46, 5.255, 18.5], [10.65, 8.937, 15.609], [10.368, 7.879, 20.233], [1.433, 9.736, 15.328], [6.626, 5.33, 20.764], [8.936, 6.407, 18.791], [7.528, 1.346, 14.342], [1.795, 2.567, 12.035], [7.218, 4.156, 16.928], [4.124, 8.305, 15.985], [10.522, 3.584, 17.683], [10.112, 6.501, 19.712], [6.17, 4.986, 16.24], [4.564, 3.302, 19.76], [2.862, 5.024, 20.873], [10.381, 7.921, 14.425], [3.444, 2.612, 15.284], [3.372, 1.797, 16.567], [0.454, 9.433, 10.095], [7.284, 4.541, 18.431], [2.328, 4.219, 14.115]]}, "notes_on_the_results": {"known_limit": "Where our DFT code holds a lanthanide's 4f shell in the core, it uses pslibrary's PAW files with an added f projector. That projector was set by agreement with VASP, so a repeat in VASP isn't wholly independent. "}, "run_times": ["melt and quench of 2 cells with the learned potential PET-MAD, 64 runs (170 atoms): 2,519 to 5,143 s each on 4 vCPUs (AMD EPYC, Intel Xeon).", "r²SCAN relaxation in our DFT code, 127 runs (170 atoms): 147 to 1,183 s each on 16 vCPUs (AMD EPYC, Intel Xeon).", "HSE06 single point in our DFT code, 4 runs (170 atoms): 701 to 963 s each on 16 vCPUs (Intel Xeon).", "r²SCAN relaxation in our DFT code (170 atoms): 905 s on 16 vCPUs (Intel Xeon)."]}